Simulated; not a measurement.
{"formula": "MgZnTe2", "space_group": "P-4m2", "property": "point defect", "of": {"defect": "Zn on Mg's site"}, "method": {"name": "HSE06 supercell at one k-point, with the atoms held where r²SCAN+rVV10 left them after a search in PBEsol, and corrected for its size", "program": "VASP 6.6.1, with our DFT code for the band gap and the permittivities, and pydefect 0.10.1 for the correction"}, "notes": ["Charges from +2 to −2 were calculated, in a supercell of 48 atoms whose images lie 11.7 Å apart. There, at one mean-value k-point, away from Γ, VASP relaxed 16 defect structures with PBEsol, and then, with r²SCAN+rVV10, the best at each charge that the defect held. A relaxation stops, often at its first step in the second functional, once it is predicted to gain under 4 meV more in the first or 8 meV in the second, and that gain is counted. One that runs out of steps may have up to 50 meV left. The size correction (after Kumagai and Oba) uses a static permittivity of 8.6 to 8.8 by axis.", "An electron that might trap itself beside it wasn't sought. Only the nearest neighbours are listed, so longer bonds may be left out.", "The remaining notes are on the crystal's structure and ground state.", "The gap in r²SCAN+rVV10 is typically 20 to 30% too narrow, by our tests.", "With spin–orbit coupling a gap in r²SCAN+rVV10 is usually too narrow, so it needn't be nearer the real one than the gap without."], "caution": "Some of these results are doubtful; see the notes after them.", "structure": {"cell": {"a": 4.409, "c": 6.319}, "sites": [["Mg", "1a", 0, 0, 0], ["Zn", "1c", 0.5, 0.5, 0.5], ["Te", "2g", 0, 0.5, 0.2651]], "relaxed_in": "r²SCAN+rVV10", "starting_structure": "a calculated one, made by putting other elements into a structure from the Materials Project or the Crystallography Open Database and relaxing it with the learned potential PET-OMat"}, "values": {"host_band_gap_eV": 2.54, "stable_charges": [0], "transition_levels": []}, "ground_state": {"method": "r²SCAN+rVV10", "program": "our DFT code", "energy_above_hull_meV_per_atom": 21, "magnetic_order": "none"}, "notes_on_the_results": {"notes": ["VASP then ran HSE06 on two of the defect's structures and on the perfect cell, with the atoms held. Those are the states that were stable in r²SCAN or might become so, and the hybrid hasn't tested any other charge. The valence-band top is the perfect cell's highest level, moved by r²SCAN's step from its k-point to the true top, and the gap of 2.5 eV is HSE06's by our DFT code. These values leave out spin–orbit coupling, which narrows the ground state's gap by 0.26 eV.", "The defect is neutral at every Fermi level, with no level found in the gap. No positive state was found to be stable in the gap (though the crossing (+1/0) lies only 0.30 eV inside the valence band). No negative state was found to be stable in the gap.", "Counting from the valence-band top, the study from r²SCAN+rVV10's energies, in the same gap, has no level in the gap.", "At a charge of 0, it has 4 Te at 2.65 Å, where Mg had 4 Te at 2.77 Å.", "HSE06 often makes so wide a gap too narrow, by a few tenths of an eV or, in the widest, by over 2 eV, so levels may lie further from one edge or both than is given, and one just inside the true gap may be missed.", "The remaining notes are on the crystal's structure and ground state.", "Another structure of this formula, one from Alexandria in space group I-42d, lies 6 meV per atom below the crystal."], "on_the_method": {"known_error": "This sort of defect wasn't checked systematically, but donors' levels deeper than 0.1 eV were 0.3 eV from measured ones on average, and anion vacancies' 0.5 eV."}}, "run_times": {"this_property": ["Our DFT code, r²SCAN single point, 2 runs (4 atoms): 5 s (72 k-points) and 7 s (294 k-points) on 4 vCPUs (AMD EPYC).", "Our DFT code, r²SCAN single point with band energies, 2 runs (4 atoms, 72 k-points): 5 s (bands at 10 k-points) and 9 s (bands at 63 k-points) on 4 vCPUs (AMD EPYC).", "Our DFT code, HSE06 single point with band energies (4 atoms, 72 k-points, bands at 2 k-points): 29 s on 16 vCPUs (AMD EPYC).", "Our DFT code, r²SCAN single point with band energies (4 atoms, 245 k-points, bands at 4 k-points): 4 s on 4 vCPUs (Intel Xeon 6975P-C).", "Our DFT code, r²SCAN DFPT Γ-point phonons, permittivity and Born charges with their ground state (4 atoms, 108 k-points, 256-point k-mesh for the density and further k-points of its own for the field's response): 42 s on 4 vCPUs (Intel Xeon 6975P-C).", "pydefect, finite-size charge corrections, 16 runs: 2 to 3 s each on 4 vCPUs (AMD EPYC), summing to 46 s.", "Its runs, timed or not, include those on the perfect crystal, and the semilocal search for the defect's structures."]}}